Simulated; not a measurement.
{"formula": "SrCo2Br6", "space_group": "C2/c", "property": "electric field gradients and quadrupole couplings", "method": {"name": "r²SCAN+U+rVV10 (U = 2.3 eV on Co)", "program": "dft", "known_error": "In our tests on 74 crystals, none a known magnet or with a U, 83 quadrupole couplings lay typically 10% from the measured ones, but small ones can be far off, and in four salts with nearly degenerate d orbitals Fe's Mössbauer splittings were mostly 1.6 to 3 times too large."}, "notes": ["The gradients are for atoms at rest. Vzz is the tensor's principal value of largest size. A coupling is the size of eQVzz/h, for the isotope's tabulated quadrupole moment Q (Stone, IAEA, INDC(NDS)-0833, 2021). A site's number counts its element's sites in the structure's order.", "The gradients are those of the magnetic state, whose order, uneven filling of the orbitals or slight distortion can give a site a gradient or an asymmetry that the structure's symmetry forbids. Where it makes a site's atoms differ, the largest is given. An NQR line leaves out the hyperfine field of that order, which would split it.", "The remaining notes are on the crystal's structure and ground state.", "In our tests on five chlorides and bromides, the gap in r²SCAN with a U was up to 1.5 eV too narrow.", "r²SCAN+U+rVV10 can choose the wrong magnetic order, or give one to a crystal that really has none."], "caution": "The crystal's structure or ground state is in some doubt; see the notes after the results.", "values": {"sites": {"Sr": {"Vzz_1e21_V_per_m2": -5.07, "asymmetry": 0.08, "isotope": "87Sr", "quadrupole_coupling_size_MHz": 37.4, "highest_NQR_line_MHz": 6.23}, "Co": {"Vzz_1e21_V_per_m2": 2.99, "asymmetry": 0.41, "isotope": "59Co", "quadrupole_coupling_size_MHz": 30.4, "highest_NQR_line_MHz": 6.4}, "Br1": {"Vzz_1e21_V_per_m2": 19.3, "asymmetry": 0.72, "Vzz_axis": "towards a neighbouring Co", "isotope": "79Br", "quadrupole_coupling_size_MHz": 144, "highest_NQR_line_MHz": 77.9}, "Br2": {"Vzz_1e21_V_per_m2": 19.8, "asymmetry": 0.5, "Vzz_axis": "towards a neighbouring Co", "isotope": "79Br", "quadrupole_coupling_size_MHz": 148, "highest_NQR_line_MHz": 77.0}, "Br3": {"Vzz_1e21_V_per_m2": -21.5, "asymmetry": 0.6, "Vzz_axis": "at 89° to its shortest bond (to Co)", "isotope": "79Br", "quadrupole_coupling_size_MHz": 161, "highest_NQR_line_MHz": 85.0}}}, "structure": {"cell": {"a": 13.985, "b": 11.54, "c": 7.215, "beta": 109.73}, "sites": [["Sr", "4e", 0, 0.1593, 0.25], ["Co", "8f", 0.1953, 0.4329, 0.2288], ["Br", "8f", 0.1217, 0.0576, 0.6554], ["Br", "8f", 0.1232, 0.2716, 0.0264], ["Br", "8f", 0.1385, 0.3975, 0.5117]], "relaxed_in": "r²SCAN+U+rVV10 (U = 2.3 eV on Co)", "starting_structure": "a calculated one from the Alexandria database"}, "ground_state": {"method": "r²SCAN+U+rVV10", "program": "dft", "energy_above_hull_meV_per_atom": 77, "magnetic_order": "antiferromagnetic"}, "notes_on_the_results": {"notes": ["By Löwdin's projections, Br1's p orbital along the axis of Vzz holds 1.75 electrons, and the two across it 1.88 each on average; Br2's p orbital along the axis of Vzz holds 1.73 electrons, and the two across it 1.89 each on average; Br3's p orbital along the axis of Vzz holds 1.95 electrons, and the two across it 1.79 each on average. These counts move charge from anions to cations, so they compare only between sites with like neighbours, and to about 0.03 electron. In our tests an imbalance of under 0.2 electron followed the gradient poorly.", "The remaining notes are on the crystal's structure and ground state.", "The crystal's relaxation moved far from the starting structure.", "The electrons with a U may settle in several states, and this is the lowest that a search found in this cell."]}, "run_times": {"this_property": ["r²SCAN+U+rVV10 single point with electric field gradients (18 atoms, 75 k-points, spin-polarised): 69 s on 16 vCPUs (Intel Xeon).", "r²SCAN+U+rVV10 single point (18 atoms, 75 k-points, spin-polarised): 4.5 min on 16 vCPUs (Intel Xeon).", "Together these used 90 vCPU-minutes."]}}